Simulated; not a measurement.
{"formula": "LiSnCl3", "space_group": "R3c", "property": "spin–orbit splittings at the band edges", "method": {"name": "r²SCAN with spin–orbit coupling", "program": "dft", "known_error": "In our tests on 11 semiconductors with no atom heavier than tellurium, r²SCAN's split-off energies were typically 5% under the measured ones (in Carrier and Wei, arXiv:cond-mat/0403409), while its gaps are usually too narrow, and its spin splittings have had only one test against measurement (Sakano et al., arXiv:1205.3005)."}, "notes": ["The bands, and so the gap, were made self-consistent with spin–orbit coupling, with no atom moved.", "Coordinates of k are in the reciprocal axes of the conventional cell.", "The remaining notes are on the crystal's structure and ground state.", "The gap of a halide in r²SCAN+rVV10 is typically 25 to 35% too narrow, by our tests."], "values": {"r²SCAN_gap_without_the_coupling_eV": 4.04, "r²SCAN_gap_with_the_coupling_eV": 3.97, "valence_top_at": "near k = (0.14, 0.14, 1.33)", "conduction_bottom_at": "near k = (0.06, 0.47, 1)", "valence_spin_splitting_meV": 12, "conduction_spin_splitting_meV": 32, "conduction_spin_splitting_coefficient_α_eV_Å": 0.32}, "structure": {"cell": {"a": 6.91, "c": 17.615}, "sites": [["Li", "6a", 0, 0, 0], ["Sn", "6a", 0, 0, 0.1951], ["Cl", "18b", 0.0125, 0.4348, 0.2636]], "relaxed_in": "r²SCAN+rVV10", "starting_structure": "a calculated one from the Materials Project"}, "ground_state": {"method": "r²SCAN+rVV10", "program": "dft", "energy_above_hull_meV_per_atom": 19, "magnetic_order": "none"}, "notes_on_the_results": {"notes": ["Without the coupling, neither edge is a threefold level that lies clear of the other bands, so no split-off energy is given.", "Spins at the valence edge: the band's two branches lie 12 meV apart. The edge is a valley away from the k-points at which time reversal makes them meet, so it has no linear coefficient.", "Spins at the conduction edge: the band's two branches lie 32 meV apart. The edge lies 0.051 Å⁻¹ from the zone-boundary point k = (0, 0.5, 1), where time reversal makes them meet, and 7.9 meV lower than the band there. Near that point they part by 2αk, with a linear coefficient α of 0.32 eV Å along [1 0 0], 0.05 roughly along [1 2 0], and next to nothing at right angles to both. The spins keep mostly to one axis, along [1 2 3]. Their component along it makes up 97% of their squared length, with each direction of k weighted by its splitting squared. The points that are equivalent to it, or nearly, have other axes, and over them all the share is 93%. Rashba's pattern makes up 57% of the spins' squared length, with the same weights."]}, "run_times": {"this_property": ["r²SCAN single point, 2 runs (10 atoms): 5 s (50 k-points) and 8 s (196 k-points) on 4 vCPUs (AMD EPYC).", "r²SCAN single point with band energies, 2 runs (10 atoms, 50 k-points): 7 s (bands at 16 k-points) and 14 s (bands at 34 k-points) on 4 vCPUs (Intel Xeon).", "r²SCAN+SOC single point with band energies (10 atoms, 50 k-points, with a search for the band edges over many further k-points): 18 s on 16 vCPUs (Intel Xeon).", "Together these used 7.1 vCPU-minutes."]}}